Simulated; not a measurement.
{"formula": "HfRuIrZn", "space_group": "F-43m", "property": "orbital make-up of the electronic states", "method": {"name": "r²SCAN, with Löwdin's projections of the states", "program": "our DFT code", "known_error": "In our tests on 61 crystals, our DFT code and VASP agreed within 0.05 eV on a centre and 1 point on a share nine times in ten, but another choice of orbitals often changes a share by 10 to 60% of itself, and typically moves a centre by 0.1 eV, or by 0.3 for an early metal's d and 0.7 for a metal's p."}, "notes": ["Our DFT code projects the states on free atoms' orbitals, made orthogonal by Löwdin's method, and our own script averages over energy, so counts and shares are approximate.", "A shell's centre is the mean energy of the middle 80% of its filled states, over all its element's atoms, and its marks are the means around their 10% and 90% points. Its count includes its share of the bonds, so a formally empty shell has one too.", "In our tests against measurement (in arXiv:1505.05245 and arXiv:2007.11150), r²SCAN put the d states of Zn and Cd 1.6 to 3.2 eV too high.", "Energies are from the Fermi level, and states are counted down to −12 eV, or −17 for Hf 5d and Zn 3d. A shell may have gaps between its marks, so its centre is a mean and needn't be a level. Weight in a distant band can pull a mark far out, and the centre too.", "Densities of states are of both spins, and are converged to about 5%, except beside narrow peaks and in dips. Those at the Fermi level are averaged over about 0.1 eV, so beside a steep edge they take in its tail.", "The rest of the states lies in shells that aren't named, such as most elements' outer s, or in no orbital, as between the atoms. Most metals' empty p shells aren't projected on, so their neighbours' counts and shares take in part of that weight.", "These states are calculated without spin–orbit coupling, which would split Hf 5d and Ir 5d."], "structure": {"cell": {"a": 6.251}, "sites": [["Hf", "4a", 0, 0, 0], ["Ru", "4c", 0.25, 0.25, 0.25], ["Ir", "4d", 0.75, 0.75, 0.75], ["Zn", "4b", 0.5, 0.5, 0.5]], "relaxed_in": "r²SCAN", "starting_structure": "a calculated one from the Alexandria database"}, "values": {"filled_shells": {"Hf 5d": {"electrons_per_atom": 3.0, "centre_eV": -2.79, "lower_mark_eV": -5.6, "upper_mark_eV": -0.7}, "Ru 4d": {"electrons_per_atom": 7.6, "centre_eV": -1.76, "lower_mark_eV": -4.2, "upper_mark_eV": -0.4}, "Ir 5d": {"electrons_per_atom": 8.1, "centre_eV": -2.63, "lower_mark_eV": -4.6, "upper_mark_eV": -0.8}, "Zn 3d": {"electrons_per_atom": 9.9, "centre_eV": -6.73, "lower_mark_eV": -6.9, "upper_mark_eV": -6.0}}, "states_at_the_fermi_level_per_eV_per_atom": 0.67, "mean_states_per_eV_per_atom_in_ranges_from_the_fermi_level": {"−1.5 to 0 eV": 1.2, "−0.3 to 0 eV": 0.95, "0 to 0.3 eV": 0.49, "0 to 1.5 eV": 0.19}, "shares_at_the_fermi_level_percent": {"Ru 4d": 36, "Hf 5d": 21, "Ir 5d": 17, "Zn 3d": 1, "the rest": 25}, "states_at_the_fermi_level_per_eV_per_atom_of_its_element": {"Hf 5d": 0.57, "Ru 4d": 0.96, "Ir 5d": 0.47, "Zn 3d": 0.022}}, "ground_state": {"method": "r²SCAN", "program": "our DFT code", "energy_above_hull_meV_per_atom": 32, "magnetic_order": "none"}, "notes_on_the_results": {"notes": ["Within 1.5 eV of the Fermi level the density of states, per eV and atom and averaged over about 0.1 eV, is highest (2.12) at −1.00 eV. It stays above half of that from −1.63 to −0.78 eV, which reaches beyond those 1.5 eV. Within 1.5 eV of the Fermi level it is lowest (0.036) at +1.05 eV."]}, "run_times": {"this_property": ["Our DFT code, r²SCAN single point with density of states (4 atoms, 10×10×10 k-mesh, 18×18×18 k-mesh for the density of states): 20 s on 4 vCPUs (AMD EPYC)."]}}